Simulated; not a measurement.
{"material": "amorphous Y₀.₆Ti₀.₄O₁.₇ on GaN", "family": "amorphous insulators on GaN and silicon carbide", "design": {"channel": "GaN", "host": "Y", "guest": "Ti", "share": 0.4, "nitrogen": 0}, "what": "one periodic stack of amorphous Y₀.₆Ti₀.₄O₁.₇ and GaN(0001), with two interfaces", "formula": "Ga120Ti16Y24H18N120O77", "method": "Quenched from the melt with the learned potential PET-MAD, and partly relaxed in r²SCAN with the channel's inner planes held. The barriers use this stack's line-up, HSE06 edges for the channel, and dielectric-dependent PBE0 edges for the vibrating glass. The channel is two mirrored halves, whose backs are capped with hydrogen and face each other across a gap.", "check_against_measurements": {"summary": "Barriers for holes were compared with 18 photoemission values from three groups, mostly of simple oxides on GaN. A change of insulator within one group's values was 0.63 eV off, against 1.03 eV for predicting no change, but among the metal oxides alone it was hardly better than predicting no change. Barriers for electrons failed the same check (1.6 eV off, no better than no change), and oxynitrides, the interface's own dipole and the other properties are unchecked.", "properties": {"barrier for holes": {"bar": "missed, with an error in a change of 0.63 eV, where 0.5 was allowed and predicting no change gives 1.03", "least_change_taken_as_resolved": "0.65 eV"}}, "failed": {"barrier for electrons": "an error in a change of 1.63 eV, against a bar of 0.50 and 1.60 for predicting no change"}}, "known_limit": "Against 12 measured cases on GaN and SiC, ten of this method's conduction edges were within about 0.8 eV, as often high as low. MgO's was about 3 eV too low, and that of an oxide of Al and Ti 1.5 eV too high. So a change in the barrier for electrons between insulators was no better than predicting none.", "caveats": ["By our own rule, a cell is partly crystallised if its cations' strongest Bragg peak is over half a perfect crystal's. Glassy ones have 0.15 to 0.4 of it, and some lie between.", "The hybrid's gaps of these glasses can miss those of real films by about 2 eV either way. Silica's is 9.9 eV against a measured 8.9 (Afanas'ev and Stesmans, 2000), and MgO's barriers on GaN are 2.3 eV for holes and 0.1 for electrons, against a measured 1.2 and 2.8 (Supardan and colleagues, 2019)."], "quench_ps": 13.8, "partly_crystallised": false, "strongest_bragg_peak_of_the_cations": 0.273, "barriers_ev": {"electrons": 1.354, "holes": 0.962}, "r2scan_gap_at_one_k_point_ev": 2.222, "largest_force_left_ev_angstrom": 0.147, "structure_from_learned_potential": {"lattice_angstrom": [[9.567, 5.524, 0.0], [-9.567, 5.524, 0.0], [0.0, 0.0, 45.798]], "sites_fractional": [["Ga", 0.0067, 0.4997, 0.6134], ["Ga", 0.1714, 0.8369, 0.6153], ["Ga", 0.0013, 0.9998, 0.6053], ["Ga", 0.1723, 0.3384, 0.6109], ["Ga", 0.3361, 0.6695, 0.6113], ["Ga", 0.3397, 0.1696, 0.6144], ["Ga", 0.5019, 0.5007, 0.6131], ["Ga", 0.6711, 0.8279, 0.6111], ["Ga", 0.5076, 0.9996, 0.6123], ["Ga", 0.6667, 0.3289, 0.613], ["Ga", 0.8359, 0.6653, 0.6157], ["Ga", 0.8363, 0.1694, 0.6127], ["N", 0.1674, 0.6709, 0.5986], ["N", 0.3382, 0.0029, 0.5999], ["N", 0.171, 0.1669, 0.5991], ["N", 0.3387, 0.5034, 0.5977], ["N", 0.5064, 0.8325, 0.5979], ["N", 0.5006, 0.3343, 0.5989], ["N", 0.6706, 0.6613, 0.5985], ["N", 0.8349, 0.0003, 0.5978], ["N", 0.6708, 0.1658, 0.5977], ["N", 0.8378, 0.5002, 0.6], ["N", 0.0013, 0.8319, 0.5996], ["N", 0.0037, 0.333, 0.598], ["Ga", 0.1662, 0.6671, 0.5563], ["Ga", 0.3339, 0.0003, 0.5568], ["Ga", 0.1693, 0.1683, 0.5553], ["Ga", 0.335, 0.5013, 0.5556], ["Ga", 0.5006, 0.8333, 0.5557], ["Ga", 0.5004, 0.3337, 0.5564], ["Ga", 0.6672, 0.6651, 0.5561], ["Ga", 0.8318, 0.0003, 0.5549], ["Ga", 0.667, 0.1667, 0.5558], ["Ga", 0.8339, 0.5, 0.5571], ["Ga", 0.9999, 0.8303, 0.5559], ["Ga", 1.0, 0.3336, 0.5558], ["N", 0.0, 0.5, 0.542], ["N", 0.1667, 0.8333, 0.542], ["N", 0.0, 0.0, 0.542], ["N", 0.1667, 0.3333, 0.542], ["N", 0.3333, 0.6667, 0.542], ["N", 0.3333, 0.1667, 0.542], ["N", 0.5, 0.5, 0.542], ["N", 0.6667, 0.8333, 0.542], ["N", 0.5, 0.0, 0.542], ["N", 0.6667, 0.3333, 0.542], ["N", 0.8333, 0.6667, 0.542], ["N", 0.8333, 0.1667, 0.542], ["Ga", 0.0, 0.5, 0.4992], ["Ga", 0.1667, 0.8333, 0.4992], ["Ga", 0.0, 0.0, 0.4992], ["Ga", 0.1667, 0.3333, 0.4992], ["Ga", 0.3333, 0.6667, 0.4992], ["Ga", 0.3333, 0.1667, 0.4992], ["Ga", 0.5, 0.5, 0.4992], ["Ga", 0.6667, 0.8333, 0.4992], ["Ga", 0.5, 0.0, 0.4992], ["Ga", 0.6667, 0.3333, 0.4992], ["Ga", 0.8333, 0.6667, 0.4992], ["Ga", 0.8333, 0.1667, 0.4992], ["N", 0.1667, 0.6667, 0.4852], ["N", 0.3333, 1.0, 0.4852], ["N", 0.1667, 0.1667, 0.4852], ["N", 0.3333, 0.5, 0.4852], ["N", 0.5, 0.8333, 0.4852], ["N", 0.5, 0.3333, 0.4852], ["N", 0.6667, 0.6667, 0.4852], ["N", 0.8333, 1.0, 0.4852], ["N", 0.6667, 0.1667, 0.4852], ["N", 0.8333, 0.5, 0.4852], ["N", 0.0, 0.8333, 0.4852], ["N", 1.0, 0.3333, 0.4852], ["Ga", 0.1667, 0.6667, 0.4425], ["Ga", 0.3333, 1.0, 0.4425], ["Ga", 0.1667, 0.1667, 0.4425], ["Ga", 0.3333, 0.5, 0.4425], ["Ga", 0.5, 0.8333, 0.4425], ["Ga", 0.5, 0.3333, 0.4425], ["Ga", 0.6667, 0.6667, 0.4425], ["Ga", 0.8333, 1.0, 0.4425], ["Ga", 0.6667, 0.1667, 0.4425], ["Ga", 0.8333, 0.5, 0.4425], ["Ga", 0.0, 0.8333, 0.4425], ["Ga", 1.0, 0.3333, 0.4425], ["N", 0.0, 0.5, 0.4285], ["N", 0.1667, 0.8333, 0.4285], ["N", 0.0, 0.0, 0.4285], ["N", 0.1667, 0.3333, 0.4285], ["N", 0.3333, 0.6667, 0.4285], ["N", 0.3333, 0.1667, 0.4285], ["N", 0.5, 0.5, 0.4285], ["N", 0.6667, 0.8333, 0.4285], ["N", 0.5, 0.0, 0.4285], ["N", 0.6667, 0.3333, 0.4285], ["N", 0.8333, 0.6667, 0.4285], ["N", 0.8333, 0.1667, 0.4285], ["Ga", 0.0, 0.5, 0.3858], ["Ga", 0.1667, 0.8333, 0.3858], ["Ga", 0.0, 0.0, 0.3858], ["Ga", 0.1667, 0.3333, 0.3858], ["Ga", 0.3333, 0.6667, 0.3858], ["Ga", 0.3333, 0.1667, 0.3858], ["Ga", 0.5, 0.5, 0.3858], ["Ga", 0.6667, 0.8333, 0.3858], ["Ga", 0.5, 0.0, 0.3858], ["Ga", 0.6667, 0.3333, 0.3858], ["Ga", 0.8333, 0.6667, 0.3858], ["Ga", 0.8333, 0.1667, 0.3858], ["N", 0.1667, 0.6667, 0.3718], ["N", 0.3333, 1.0, 0.3718], ["N", 0.1667, 0.1667, 0.3718], ["N", 0.3333, 0.5, 0.3718], ["N", 0.5, 0.8333, 0.3718], ["N", 0.5, 0.3333, 0.3718], ["N", 0.6667, 0.6667, 0.3718], ["N", 0.8333, 1.0, 0.3718], ["N", 0.6667, 0.1667, 0.3718], ["N", 0.8333, 0.5, 0.3718], ["N", 0.0, 0.8333, 0.3718], ["N", 1.0, 0.3333, 0.3718], ["H", 0.3333, 1.0, 0.3496], ["H", 0.1667, 0.1667, 0.3496], ["H", 0.3333, 0.5, 0.3496], ["H", 0.5, 0.8333, 0.3496], ["H", 0.6667, 0.6667, 0.3496], ["H", 0.6667, 0.1667, 0.3496], ["H", 0.8333, 0.5, 0.3496], ["H", 0.0, 0.8333, 0.3496], ["H", 1.0, 0.3333, 0.3496], ["Ga", 0.9936, 0.4947, 0.9985], ["Ga", 0.1637, 0.8349, 0.9994], ["Ga", 0.9977, 0.0005, 0.9994], ["Ga", 0.1689, 0.3387, 0.0033], ["Ga", 0.3307, 0.6716, 0.9975], ["Ga", 0.3319, 0.1647, 0.0021], ["Ga", 0.5001, 0.5022, 0.0008], ["Ga", 0.6618, 0.8339, 0.9979], ["Ga", 0.5047, 0.0081, 0.9979], ["Ga", 0.6638, 0.3359, 0.0009], ["Ga", 0.829, 0.6627, 0.9994], ["Ga", 0.8354, 0.1674, 0.004], ["N", 0.1615, 0.6658, 0.0129], ["N", 0.3336, 0.9993, 0.0136], ["N", 0.1638, 0.1656, 0.0143], ["N", 0.3355, 0.5072, 0.0137], ["N", 0.4979, 0.8369, 0.0128], ["N", 0.4963, 0.3334, 0.0149], ["N", 0.6654, 0.6688, 0.0134], ["N", 0.8309, 0.9964, 0.0141], ["N", 0.6692, 0.1717, 0.0146], ["N", 0.8317, 0.5008, 0.0143], ["N", 0.9947, 0.8333, 0.0129], ["N", 0.002, 0.3362, 0.0156], ["Ga", 0.1662, 0.6662, 0.0557], ["Ga", 0.3338, 0.9991, 0.0564], ["Ga", 0.1658, 0.1658, 0.0571], ["Ga", 0.3345, 0.5024, 0.0567], ["Ga", 0.4997, 0.8338, 0.0556], ["Ga", 0.4999, 0.3336, 0.0572], ["Ga", 0.667, 0.6676, 0.0563], ["Ga", 0.8327, 0.9982, 0.0568], ["Ga", 0.666, 0.1669, 0.057], ["Ga", 0.8338, 0.5004, 0.0566], ["Ga", 0.9993, 0.8331, 0.0562], ["Ga", 0.0004, 0.3348, 0.0576], ["N", 0.0, 0.5, 0.0707], ["N", 0.1667, 0.8333, 0.0707], ["N", 0.0, 0.0, 0.0707], ["N", 0.1667, 0.3333, 0.0707], ["N", 0.3333, 0.6667, 0.0707], ["N", 0.3333, 0.1667, 0.0707], ["N", 0.5, 0.5, 0.0707], ["N", 0.6667, 0.8333, 0.0707], ["N", 0.5, 0.0, 0.0707], ["N", 0.6667, 0.3333, 0.0707], ["N", 0.8333, 0.6667, 0.0707], ["N", 0.8333, 0.1667, 0.0707], ["Ga", 0.0, 0.5, 0.1134], ["Ga", 0.1667, 0.8333, 0.1134], ["Ga", 0.0, 0.0, 0.1134], ["Ga", 0.1667, 0.3333, 0.1134], ["Ga", 0.3333, 0.6667, 0.1134], ["Ga", 0.3333, 0.1667, 0.1134], ["Ga", 0.5, 0.5, 0.1134], ["Ga", 0.6667, 0.8333, 0.1134], ["Ga", 0.5, 0.0, 0.1134], ["Ga", 0.6667, 0.3333, 0.1134], ["Ga", 0.8333, 0.6667, 0.1134], ["Ga", 0.8333, 0.1667, 0.1134], ["N", 0.1667, 0.6667, 0.1274], ["N", 0.3333, 1.0, 0.1274], ["N", 0.1667, 0.1667, 0.1274], ["N", 0.3333, 0.5, 0.1274], ["N", 0.5, 0.8333, 0.1274], ["N", 0.5, 0.3333, 0.1274], ["N", 0.6667, 0.6667, 0.1274], ["N", 0.8333, 1.0, 0.1274], ["N", 0.6667, 0.1667, 0.1274], ["N", 0.8333, 0.5, 0.1274], ["N", 0.0, 0.8333, 0.1274], ["N", 1.0, 0.3333, 0.1274], ["Ga", 0.1667, 0.6667, 0.1701], ["Ga", 0.3333, 1.0, 0.1701], ["Ga", 0.1667, 0.1667, 0.1701], ["Ga", 0.3333, 0.5, 0.1701], ["Ga", 0.5, 0.8333, 0.1701], ["Ga", 0.5, 0.3333, 0.1701], ["Ga", 0.6667, 0.6667, 0.1701], ["Ga", 0.8333, 1.0, 0.1701], ["Ga", 0.6667, 0.1667, 0.1701], ["Ga", 0.8333, 0.5, 0.1701], ["Ga", 0.0, 0.8333, 0.1701], ["Ga", 1.0, 0.3333, 0.1701], ["N", 0.0, 0.5, 0.1841], ["N", 0.1667, 0.8333, 0.1841], ["N", 0.0, 0.0, 0.1841], ["N", 0.1667, 0.3333, 0.1841], ["N", 0.3333, 0.6667, 0.1841], ["N", 0.3333, 0.1667, 0.1841], ["N", 0.5, 0.5, 0.1841], ["N", 0.6667, 0.8333, 0.1841], ["N", 0.5, 0.0, 0.1841], ["N", 0.6667, 0.3333, 0.1841], ["N", 0.8333, 0.6667, 0.1841], ["N", 0.8333, 0.1667, 0.1841], ["Ga", 0.0, 0.5, 0.2268], ["Ga", 0.1667, 0.8333, 0.2268], ["Ga", 0.0, 0.0, 0.2268], ["Ga", 0.1667, 0.3333, 0.2268], ["Ga", 0.3333, 0.6667, 0.2268], ["Ga", 0.3333, 0.1667, 0.2268], ["Ga", 0.5, 0.5, 0.2268], ["Ga", 0.6667, 0.8333, 0.2268], ["Ga", 0.5, 0.0, 0.2268], ["Ga", 0.6667, 0.3333, 0.2268], ["Ga", 0.8333, 0.6667, 0.2268], ["Ga", 0.8333, 0.1667, 0.2268], ["N", 0.1667, 0.6667, 0.2408], ["N", 0.3333, 1.0, 0.2408], ["N", 0.1667, 0.1667, 0.2408], ["N", 0.3333, 0.5, 0.2408], ["N", 0.5, 0.8333, 0.2408], ["N", 0.5, 0.3333, 0.2408], ["N", 0.6667, 0.6667, 0.2408], ["N", 0.8333, 1.0, 0.2408], ["N", 0.6667, 0.1667, 0.2408], ["N", 0.8333, 0.5, 0.2408], ["N", 0.0, 0.8333, 0.2408], ["N", 1.0, 0.3333, 0.2408], ["H", 0.3333, 1.0, 0.2631], ["H", 0.1667, 0.1667, 0.2631], ["H", 0.3333, 0.5, 0.2631], ["H", 0.5, 0.8333, 0.2631], ["H", 0.6667, 0.6667, 0.2631], ["H", 0.6667, 0.1667, 0.2631], ["H", 0.8333, 0.5, 0.2631], ["H", 0.0, 0.8333, 0.2631], ["H", 1.0, 0.3333, 0.2631], ["O", 0.656, 0.3473, 0.9608], ["O", 0.2284, 0.487, 0.8016], ["O", 0.9684, 0.6807, 0.7457], ["Y", 0.4286, 0.7903, 0.7293], ["Ti", 0.7336, 0.3922, 0.8676], ["Y", 0.8136, 0.8161, 0.9315], ["O", 0.7355, 0.026, 0.8306], ["O", 0.0072, 0.0054, 0.8421], ["Y", 0.2513, 0.4299, 0.7479], ["O", 0.0226, 0.4845, 0.6534], ["O", 0.1428, 0.5852, 0.8921], ["O", 0.6593, 0.6158, 0.9092], ["Ti", 0.2754, 0.6878, 0.793], ["Ti", 0.1954, 0.0379, 0.8415], ["O", 0.1822, 0.5996, 0.7531], ["O", 0.5615, 0.0088, 0.7121], ["O", 0.8769, 0.091, 0.7091], ["Y", 0.7627, 0.1779, 0.7362], ["O", 0.0355, 0.3117, 0.8497], ["O", 0.3031, 0.8707, 0.9098], ["O", 0.9621, 0.2324, 0.9105], ["O", 0.1442, 0.8409, 0.9598], ["O", 0.2701, 0.2514, 0.8319], ["O", 0.296, 0.1103, 0.8759], ["Y", 0.1543, 0.4022, 0.8892], ["O", 0.7313, 0.0819, 0.777], ["O", 0.3193, 0.6863, 0.9576], ["Ti", 0.3437, 0.3206, 0.9434], ["Ti", 0.6379, 0.658, 0.6775], ["Ti", 0.9988, 0.5165, 0.7438], ["O", 0.2359, 0.5093, 0.7007], ["O", 0.8493, 0.1565, 0.6521], ["O", 0.7613, 0.4314, 0.9079], ["Y", 0.1291, 0.6586, 0.9367], ["O", 0.7988, 0.6404, 0.9584], ["O", 0.9971, 0.0186, 0.9558], ["Y", 0.2112, 0.9917, 0.9239], ["Y", 0.0368, 0.7821, 0.6956], ["Ti", 0.3263, 0.3298, 0.6746], ["O", 0.4266, 0.6475, 0.7629], ["O", 0.0027, 0.8436, 0.9053], ["O", 0.7957, 0.8736, 0.8836], ["Y", 0.4989, 0.8657, 0.9303], ["Y", 0.8411, 0.282, 0.8148], ["Ti", 0.9384, 0.8397, 0.8669], ["O", 0.4438, 0.4277, 0.7744], ["O", 0.2704, 0.7903, 0.7], ["O", 0.1737, 0.8645, 0.6548], ["O", 0.6754, 0.0451, 0.91], ["O", 0.7156, 0.5779, 0.7716], ["O", 0.3477, 0.1915, 0.656], ["O", 0.316, 0.1643, 0.9607], ["O", 0.0107, 0.5711, 0.7014], ["Y", 0.6853, 0.9729, 0.6774], ["Y", 0.7956, 0.4615, 0.6794], ["O", 0.8614, 0.4722, 0.8387], ["O", 0.3671, 0.4596, 0.8734], ["Y", 0.4646, 0.2786, 0.8061], ["O", 0.1463, 0.2006, 0.6935], ["O", 0.1286, 0.6896, 0.806], ["O", 0.7146, 0.8078, 0.7671], ["O", 0.726, 0.343, 0.7203], ["Y", 0.3762, 0.0099, 0.6805], ["Y", 0.8585, 0.9866, 0.7981], ["O", 0.6197, 0.2177, 0.8121], ["Ti", 0.0192, 0.1909, 0.9445], ["Y", 0.2516, 0.9985, 0.7622], ["Y", 0.0175, 0.2945, 0.6824], ["Ti", 0.8491, 0.7572, 0.7527], ["O", 0.4767, 0.3346, 0.9143], ["O", 0.5397, 0.0456, 0.959], ["O", 0.821, 0.6911, 0.8468], ["O", 0.9942, 0.3496, 0.7311], ["Y", 0.8117, 0.0812, 0.8751], ["Y", 0.5414, 0.9987, 0.8041], ["O", 0.7429, 0.2405, 0.8673], ["O", 0.8951, 0.4389, 0.7781], ["O", 0.319, 0.6743, 0.6503], ["O", 0.2128, 0.2492, 0.9125], ["Ti", 0.1511, 0.3203, 0.82], ["O", 0.4674, 0.7627, 0.8849], ["O", 0.8363, 0.6628, 0.6564], ["O", 0.1871, 0.9889, 0.7144], ["O", 0.3692, 0.8715, 0.7694], ["O", 0.5532, 0.3685, 0.8557], ["O", 0.4467, 0.1862, 0.7604], ["O", 0.1816, 0.3332, 0.9618], ["O", 0.3919, 0.7905, 0.8237], ["Ti", 0.6655, 0.4899, 0.935], ["O", 0.8717, 0.1785, 0.964], ["O", 0.2001, 0.3512, 0.6504], ["O", 0.5699, 0.6506, 0.8196], ["O", 0.6549, 0.3077, 0.6518], ["O", 0.1251, 0.1337, 0.7537], ["Ti", 0.0478, 0.0634, 0.7201], ["O", 0.4976, 0.5054, 0.6551], ["Y", 0.7392, 0.2315, 0.9356], ["Y", 0.9108, 0.6297, 0.8053], ["Ti", 0.1934, 0.6173, 0.6788], ["O", 0.3054, 0.0468, 0.8106], ["O", 0.4927, 0.4783, 0.9599], ["Ti", 0.5665, 0.6274, 0.7823], ["O", 0.5736, 0.7493, 0.6994], ["O", 0.7043, 0.8162, 0.6503], ["O", 0.6586, 0.8338, 0.9578], ["O", 0.3976, 0.382, 0.7112], ["O", 0.9774, 0.4735, 0.9589], ["O", 0.0096, 0.216, 0.7962], ["O", 0.9109, 0.8651, 0.7179], ["Ti", 0.3926, 0.3097, 0.8781], ["Y", 0.5717, 0.3946, 0.738], ["O", 0.6972, 0.5769, 0.7049], ["Y", 0.2829, 0.77, 0.8677], ["Y", 0.5825, 0.6699, 0.8681], ["O", 0.1224, 0.8567, 0.8532], ["O", 0.5177, 0.9878, 0.6518], ["O", 0.9634, 0.8551, 0.7832]]}, "structure_after_r2scan": {"lattice_angstrom": [[9.567, 5.524, 0.0], [-9.567, 5.524, 0.0], [0.0, 0.0, 45.798]], "sites_fractional": [["Ga", 0.0057, 0.4989, 0.6134], ["Ga", 0.1697, 0.8349, 0.6155], ["Ga", 0.0004, 0.9993, 0.6055], ["Ga", 0.171, 0.3367, 0.6112], ["Ga", 0.335, 0.6694, 0.6117], ["Ga", 0.338, 0.1687, 0.6152], ["Ga", 0.5007, 0.4996, 0.6133], ["Ga", 0.6701, 0.8266, 0.6109], ["Ga", 0.506, 0.9992, 0.6125], ["Ga", 0.6653, 0.3279, 0.6133], ["Ga", 0.8342, 0.6643, 0.6157], ["Ga", 0.8354, 0.1687, 0.6124], ["N", 0.1667, 0.6698, 0.5986], ["N", 0.3363, 0.002, 0.6003], ["N", 0.1705, 0.1662, 0.5991], ["N", 0.3373, 0.5027, 0.5982], ["N", 0.5053, 0.8321, 0.5981], ["N", 0.4987, 0.3328, 0.5992], ["N", 0.6691, 0.66, 0.5984], ["N", 0.8338, 0.9992, 0.5978], ["N", 0.6694, 0.1653, 0.5977], ["N", 0.8366, 0.4993, 0.6001], ["N", 0.0005, 0.8311, 0.5997], ["N", 0.0035, 0.3327, 0.5981], ["Ga", 0.1662, 0.667, 0.5564], ["Ga", 0.3337, 0.0004, 0.5571], ["Ga", 0.1694, 0.1683, 0.5555], ["Ga", 0.3348, 0.5013, 0.5559], ["Ga", 0.5004, 0.8334, 0.5559], ["Ga", 0.5, 0.3334, 0.5566], ["Ga", 0.667, 0.6648, 0.5561], ["Ga", 0.8318, 0.0003, 0.555], ["Ga", 0.6668, 0.1667, 0.5559], ["Ga", 0.8338, 0.4998, 0.5572], ["Ga", 0.9999, 0.8302, 0.5561], ["Ga", 0.0001, 0.3337, 0.5559], ["N", 0.0, 0.5, 0.542], ["N", 0.1667, 0.8333, 0.542], ["N", 0.0, 0.0, 0.542], ["N", 0.1667, 0.3333, 0.542], ["N", 0.3333, 0.6667, 0.542], ["N", 0.3333, 0.1667, 0.542], ["N", 0.5, 0.5, 0.542], ["N", 0.6667, 0.8333, 0.542], ["N", 0.5, 0.0, 0.542], ["N", 0.6667, 0.3333, 0.542], ["N", 0.8333, 0.6667, 0.542], ["N", 0.8333, 0.1667, 0.542], ["Ga", 0.0, 0.5, 0.4992], ["Ga", 0.1667, 0.8333, 0.4992], ["Ga", 0.0, 0.0, 0.4992], ["Ga", 0.1667, 0.3333, 0.4992], ["Ga", 0.3333, 0.6667, 0.4992], ["Ga", 0.3333, 0.1667, 0.4992], ["Ga", 0.5, 0.5, 0.4992], ["Ga", 0.6667, 0.8333, 0.4992], ["Ga", 0.5, 0.0, 0.4992], ["Ga", 0.6667, 0.3333, 0.4992], ["Ga", 0.8333, 0.6667, 0.4992], ["Ga", 0.8333, 0.1667, 0.4992], ["N", 0.1667, 0.6667, 0.4852], ["N", 0.3333, 1.0, 0.4852], ["N", 0.1667, 0.1667, 0.4852], ["N", 0.3333, 0.5, 0.4852], ["N", 0.5, 0.8333, 0.4852], ["N", 0.5, 0.3333, 0.4852], ["N", 0.6667, 0.6667, 0.4852], ["N", 0.8333, 1.0, 0.4852], ["N", 0.6667, 0.1667, 0.4852], ["N", 0.8333, 0.5, 0.4852], ["N", 0.0, 0.8333, 0.4852], ["N", 1.0, 0.3333, 0.4852], ["Ga", 0.1667, 0.6667, 0.4425], ["Ga", 0.3333, 1.0, 0.4425], ["Ga", 0.1667, 0.1667, 0.4425], ["Ga", 0.3333, 0.5, 0.4425], ["Ga", 0.5, 0.8333, 0.4425], ["Ga", 0.5, 0.3333, 0.4425], ["Ga", 0.6667, 0.6667, 0.4425], ["Ga", 0.8333, 1.0, 0.4425], ["Ga", 0.6667, 0.1667, 0.4425], ["Ga", 0.8333, 0.5, 0.4425], ["Ga", 0.0, 0.8333, 0.4425], ["Ga", 1.0, 0.3333, 0.4425], ["N", 0.0, 0.5, 0.4285], ["N", 0.1667, 0.8333, 0.4285], ["N", 0.0, 0.0, 0.4285], ["N", 0.1667, 0.3333, 0.4285], ["N", 0.3333, 0.6667, 0.4285], ["N", 0.3333, 0.1667, 0.4285], ["N", 0.5, 0.5, 0.4285], ["N", 0.6667, 0.8333, 0.4285], ["N", 0.5, 0.0, 0.4285], ["N", 0.6667, 0.3333, 0.4285], ["N", 0.8333, 0.6667, 0.4285], ["N", 0.8333, 0.1667, 0.4285], ["Ga", 0.0, 0.5, 0.3858], ["Ga", 0.1667, 0.8333, 0.3858], ["Ga", 0.0, 0.0, 0.3858], ["Ga", 0.1667, 0.3333, 0.3858], ["Ga", 0.3333, 0.6667, 0.3858], ["Ga", 0.3333, 0.1667, 0.3858], ["Ga", 0.5, 0.5, 0.3858], ["Ga", 0.6667, 0.8333, 0.3858], ["Ga", 0.5, 0.0, 0.3858], ["Ga", 0.6667, 0.3333, 0.3858], ["Ga", 0.8333, 0.6667, 0.3858], ["Ga", 0.8333, 0.1667, 0.3858], ["N", 0.1667, 0.6667, 0.3718], ["N", 0.3333, 1.0, 0.3718], ["N", 0.1667, 0.1667, 0.3718], ["N", 0.3333, 0.5, 0.3718], ["N", 0.5, 0.8333, 0.3718], ["N", 0.5, 0.3333, 0.3718], ["N", 0.6667, 0.6667, 0.3718], ["N", 0.8333, 1.0, 0.3718], ["N", 0.6667, 0.1667, 0.3718], ["N", 0.8333, 0.5, 0.3718], ["N", 0.0, 0.8333, 0.3718], ["N", 1.0, 0.3333, 0.3718], ["H", 0.3333, 1.0, 0.3496], ["H", 0.1667, 0.1667, 0.3496], ["H", 0.3333, 0.5, 0.3496], ["H", 0.5, 0.8333, 0.3496], ["H", 0.6667, 0.6667, 0.3496], ["H", 0.6667, 0.1667, 0.3496], ["H", 0.8333, 0.5, 0.3496], ["H", 0.0, 0.8333, 0.3496], ["H", 1.0, 0.3333, 0.3496], ["Ga", 0.9939, 0.4949, 0.9986], ["Ga", 0.1629, 0.8347, 0.9994], ["Ga", 0.9966, 0.9993, 0.9993], ["Ga", 0.1677, 0.3378, 0.0031], ["Ga", 0.3305, 0.6718, 0.9977], ["Ga", 0.331, 0.1641, 0.0019], ["Ga", 0.4986, 0.5006, 0.0004], ["Ga", 0.6613, 0.8334, 0.9979], ["Ga", 0.5051, 0.0073, 0.9981], ["Ga", 0.6633, 0.3349, 0.0006], ["Ga", 0.8275, 0.661, 0.9989], ["Ga", 0.8354, 0.1669, 0.0038], ["N", 0.1616, 0.6662, 0.0131], ["N", 0.3335, 0.9991, 0.0135], ["N", 0.163, 0.1649, 0.0143], ["N", 0.3349, 0.5065, 0.0136], ["N", 0.4981, 0.8364, 0.013], ["N", 0.4958, 0.3326, 0.0147], ["N", 0.6643, 0.6673, 0.0132], ["N", 0.8303, 0.9958, 0.0141], ["N", 0.6695, 0.1717, 0.0146], ["N", 0.831, 0.5001, 0.0141], ["N", 0.9933, 0.832, 0.0129], ["N", 0.0018, 0.3359, 0.0157], ["Ga", 0.1661, 0.6663, 0.0557], ["Ga", 0.3338, 0.9991, 0.0563], ["Ga", 0.1657, 0.1657, 0.057], ["Ga", 0.3344, 0.5023, 0.0565], ["Ga", 0.4997, 0.8337, 0.0556], ["Ga", 0.4999, 0.3335, 0.057], ["Ga", 0.6668, 0.6674, 0.056], ["Ga", 0.8327, 0.9982, 0.0567], ["Ga", 0.6662, 0.1671, 0.0569], ["Ga", 0.8336, 0.5004, 0.0564], ["Ga", 0.9988, 0.8328, 0.056], ["Ga", 0.0004, 0.3348, 0.0575], ["N", 0.0, 0.5, 0.0707], ["N", 0.1667, 0.8333, 0.0707], ["N", 0.0, 0.0, 0.0707], ["N", 0.1667, 0.3333, 0.0707], ["N", 0.3333, 0.6667, 0.0707], ["N", 0.3333, 0.1667, 0.0707], ["N", 0.5, 0.5, 0.0707], ["N", 0.6667, 0.8333, 0.0707], ["N", 0.5, 0.0, 0.0707], ["N", 0.6667, 0.3333, 0.0707], ["N", 0.8333, 0.6667, 0.0707], ["N", 0.8333, 0.1667, 0.0707], ["Ga", 0.0, 0.5, 0.1134], ["Ga", 0.1667, 0.8333, 0.1134], ["Ga", 0.0, 0.0, 0.1134], ["Ga", 0.1667, 0.3333, 0.1134], ["Ga", 0.3333, 0.6667, 0.1134], ["Ga", 0.3333, 0.1667, 0.1134], ["Ga", 0.5, 0.5, 0.1134], ["Ga", 0.6667, 0.8333, 0.1134], ["Ga", 0.5, 0.0, 0.1134], ["Ga", 0.6667, 0.3333, 0.1134], ["Ga", 0.8333, 0.6667, 0.1134], ["Ga", 0.8333, 0.1667, 0.1134], ["N", 0.1667, 0.6667, 0.1274], ["N", 0.3333, 1.0, 0.1274], ["N", 0.1667, 0.1667, 0.1274], ["N", 0.3333, 0.5, 0.1274], ["N", 0.5, 0.8333, 0.1274], ["N", 0.5, 0.3333, 0.1274], ["N", 0.6667, 0.6667, 0.1274], ["N", 0.8333, 1.0, 0.1274], ["N", 0.6667, 0.1667, 0.1274], ["N", 0.8333, 0.5, 0.1274], ["N", 0.0, 0.8333, 0.1274], ["N", 1.0, 0.3333, 0.1274], ["Ga", 0.1667, 0.6667, 0.1701], ["Ga", 0.3333, 1.0, 0.1701], ["Ga", 0.1667, 0.1667, 0.1701], ["Ga", 0.3333, 0.5, 0.1701], ["Ga", 0.5, 0.8333, 0.1701], ["Ga", 0.5, 0.3333, 0.1701], ["Ga", 0.6667, 0.6667, 0.1701], ["Ga", 0.8333, 1.0, 0.1701], ["Ga", 0.6667, 0.1667, 0.1701], ["Ga", 0.8333, 0.5, 0.1701], ["Ga", 0.0, 0.8333, 0.1701], ["Ga", 1.0, 0.3333, 0.1701], ["N", 0.0, 0.5, 0.1841], ["N", 0.1667, 0.8333, 0.1841], ["N", 0.0, 0.0, 0.1841], ["N", 0.1667, 0.3333, 0.1841], ["N", 0.3333, 0.6667, 0.1841], ["N", 0.3333, 0.1667, 0.1841], ["N", 0.5, 0.5, 0.1841], ["N", 0.6667, 0.8333, 0.1841], ["N", 0.5, 0.0, 0.1841], ["N", 0.6667, 0.3333, 0.1841], ["N", 0.8333, 0.6667, 0.1841], ["N", 0.8333, 0.1667, 0.1841], ["Ga", 0.0, 0.5, 0.2268], ["Ga", 0.1667, 0.8333, 0.2268], ["Ga", 0.0, 0.0, 0.2268], ["Ga", 0.1667, 0.3333, 0.2268], ["Ga", 0.3333, 0.6667, 0.2268], ["Ga", 0.3333, 0.1667, 0.2268], ["Ga", 0.5, 0.5, 0.2268], ["Ga", 0.6667, 0.8333, 0.2268], ["Ga", 0.5, 0.0, 0.2268], ["Ga", 0.6667, 0.3333, 0.2268], ["Ga", 0.8333, 0.6667, 0.2268], ["Ga", 0.8333, 0.1667, 0.2268], ["N", 0.1667, 0.6667, 0.2408], ["N", 0.3333, 1.0, 0.2408], ["N", 0.1667, 0.1667, 0.2408], ["N", 0.3333, 0.5, 0.2408], ["N", 0.5, 0.8333, 0.2408], ["N", 0.5, 0.3333, 0.2408], ["N", 0.6667, 0.6667, 0.2408], ["N", 0.8333, 1.0, 0.2408], ["N", 0.6667, 0.1667, 0.2408], ["N", 0.8333, 0.5, 0.2408], ["N", 0.0, 0.8333, 0.2408], ["N", 1.0, 0.3333, 0.2408], ["H", 0.3333, 1.0, 0.2631], ["H", 0.1667, 0.1667, 0.2631], ["H", 0.3333, 0.5, 0.2631], ["H", 0.5, 0.8333, 0.2631], ["H", 0.6667, 0.6667, 0.2631], ["H", 0.6667, 0.1667, 0.2631], ["H", 0.8333, 0.5, 0.2631], ["H", 0.0, 0.8333, 0.2631], ["H", 1.0, 0.3333, 0.2631], ["O", 0.6553, 0.3446, 0.9606], ["O", 0.2258, 0.5148, 0.8112], ["O", 0.9623, 0.6834, 0.7448], ["Y", 0.4289, 0.7843, 0.7286], ["Ti", 0.7304, 0.3901, 0.8661], ["Y", 0.8083, 0.8111, 0.9312], ["O", 0.7464, 0.0333, 0.8283], ["O", 0.9992, 0.0021, 0.8413], ["Y", 0.2398, 0.4225, 0.7435], ["O", 0.021, 0.4848, 0.6534], ["O", 0.1425, 0.5863, 0.8926], ["O", 0.6541, 0.611, 0.9092], ["Ti", 0.2723, 0.6944, 0.793], ["Ti", 0.1834, 0.0335, 0.8412], ["O", 0.1738, 0.5884, 0.7541], ["O", 0.5596, 0.0041, 0.7115], ["O", 0.8735, 0.0904, 0.707], ["Y", 0.759, 0.1762, 0.7342], ["O", 0.0304, 0.3025, 0.8516], ["O", 0.3017, 0.8722, 0.9103], ["O", 0.9533, 0.2315, 0.911], ["O", 0.1424, 0.8415, 0.9599], ["O", 0.2701, 0.2547, 0.8334], ["O", 0.2868, 0.1057, 0.8757], ["Y", 0.1478, 0.4001, 0.8906], ["O", 0.746, 0.0921, 0.7753], ["O", 0.3205, 0.6902, 0.9579], ["Ti", 0.34, 0.3155, 0.9425], ["Ti", 0.6376, 0.6554, 0.6775], ["Ti", 0.9946, 0.5193, 0.7436], ["O", 0.238, 0.5232, 0.7005], ["O", 0.8466, 0.1569, 0.6518], ["O", 0.7527, 0.4214, 0.9069], ["Y", 0.1303, 0.6615, 0.9368], ["O", 0.7936, 0.6353, 0.958], ["O", 0.9941, 0.0134, 0.9563], ["Y", 0.2046, 0.9912, 0.9237], ["Y", 0.0253, 0.7822, 0.6957], ["Ti", 0.3244, 0.3303, 0.6754], ["O", 0.4122, 0.6404, 0.764], ["O", 0.997, 0.842, 0.905], ["O", 0.79, 0.8724, 0.8837], ["Y", 0.499, 0.8668, 0.9301], ["Y", 0.8388, 0.2833, 0.8136], ["Ti", 0.9307, 0.8358, 0.8666], ["O", 0.429, 0.4205, 0.7742], ["O", 0.2683, 0.7952, 0.7021], ["O", 0.1694, 0.8526, 0.6555], ["O", 0.6695, 0.0471, 0.9082], ["O", 0.7029, 0.572, 0.7709], ["O", 0.339, 0.1863, 0.6573], ["O", 0.3139, 0.1616, 0.9607], ["O", 0.008, 0.5756, 0.7009], ["Y", 0.6824, 0.9706, 0.6765], ["Y", 0.792, 0.4607, 0.6795], ["O", 0.8609, 0.4738, 0.8377], ["O", 0.3603, 0.4546, 0.8751], ["Y", 0.4487, 0.2644, 0.8036], ["O", 0.1553, 0.2323, 0.7018], ["O", 0.1304, 0.7221, 0.7983], ["O", 0.7007, 0.8033, 0.7667], ["O", 0.7165, 0.3388, 0.7198], ["Y", 0.3744, 0.0072, 0.6814], ["Y", 0.8792, 0.0047, 0.7941], ["O", 0.6107, 0.2092, 0.8084], ["Ti", 0.0206, 0.1867, 0.9437], ["Y", 0.238, 0.9693, 0.7624], ["Y", 0.0151, 0.2989, 0.6817], ["Ti", 0.8312, 0.7501, 0.7519], ["O", 0.4663, 0.3272, 0.9131], ["O", 0.5453, 0.0444, 0.9595], ["O", 0.8106, 0.684, 0.8481], ["O", 0.9865, 0.3516, 0.7294], ["Y", 0.8112, 0.0821, 0.8738], ["Y", 0.5538, 0.9951, 0.8025], ["O", 0.7368, 0.2372, 0.8634], ["O", 0.891, 0.4443, 0.7776], ["O", 0.3185, 0.6787, 0.6507], ["O", 0.1925, 0.2319, 0.9143], ["Ti", 0.1574, 0.3366, 0.8223], ["O", 0.465, 0.7602, 0.8852], ["O", 0.8314, 0.6617, 0.6564], ["O", 0.1723, 0.9903, 0.7146], ["O", 0.3791, 0.8735, 0.7679], ["O", 0.5493, 0.3628, 0.854], ["O", 0.4211, 0.1742, 0.758], ["O", 0.1795, 0.3307, 0.962], ["O", 0.3849, 0.8035, 0.8238], ["Ti", 0.6602, 0.4827, 0.9343], ["O", 0.8744, 0.178, 0.9643], ["O", 0.1917, 0.3382, 0.651], ["O", 0.5569, 0.642, 0.8197], ["O", 0.6505, 0.308, 0.652], ["O", 0.0608, 0.0921, 0.7569], ["Ti", 0.033, 0.0578, 0.7201], ["O", 0.4934, 0.5016, 0.6551], ["Y", 0.7408, 0.2279, 0.9355], ["Y", 0.9071, 0.6324, 0.8041], ["Ti", 0.1902, 0.6276, 0.6786], ["O", 0.2817, 0.0425, 0.8084], ["O", 0.488, 0.472, 0.9597], ["Ti", 0.5542, 0.6213, 0.7824], ["O", 0.5747, 0.7465, 0.6996], ["O", 0.7002, 0.8137, 0.6501], ["O", 0.6575, 0.8334, 0.9578], ["O", 0.4068, 0.3977, 0.7106], ["O", 0.9805, 0.477, 0.9591], ["O", 0.0266, 0.2445, 0.7959], ["O", 0.8953, 0.8607, 0.7169], ["Ti", 0.3886, 0.305, 0.8752], ["Y", 0.5647, 0.3901, 0.7381], ["O", 0.6984, 0.5767, 0.7053], ["Y", 0.285, 0.7723, 0.8686], ["Y", 0.5789, 0.6665, 0.868], ["O", 0.1131, 0.8525, 0.8527], ["O", 0.5139, 0.988, 0.652], ["O", 0.9408, 0.8391, 0.7838]]}, "definitions": "The barrier for holes is the channel's valence edge less the insulator's, and that for electrons is the insulator's conduction edge less the channel's. By our own rule, the glass's valence edge passes over one filled level for every 20 anions, which in oxides usually puts it 0.2 to 0.7 eV under the highest, and with nitrogen can put it further. Its conduction edge passes over up to as many empty levels that are spread over fewer than ten atoms.", "run_times": ["r²SCAN and HSE06 on the channel's crystal (4 atoms): 11 s on 16 vCPUs (Intel Xeon).", "melt, quench and vibrations of the glass with PET-MAD, 6 runs (100 atoms): 2,021 to 2,573 s each on 4 vCPUs (AMD EPYC).", "r²SCAN relaxation of the glass in the DFT code, 6 runs (100 atoms): 117 to 569 s each on 16 vCPUs (AMD EPYC, Intel Xeon).", "levels of the glass in the DFT code, once with HSE06 and twice with dielectric-dependent PBE0, 6 runs (100 atoms): 233 to 410 s each on 16 vCPUs (AMD EPYC, Intel Xeon).", "melt and quench of the insulator on the channel with PET-MAD, 10 runs (285 atoms): 504 to 1,901 s each on 16 vCPUs (AMD EPYC, Intel Xeon).", "r²SCAN relaxation of the stack in the DFT code, 10 runs (375 atoms): 374 to 1,716 s each on 16 vCPUs (Intel Xeon)."]}